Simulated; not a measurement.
{"formula": "K2RaSnTe4", "space_group": "I-42m", "property": "band gap under pressure", "method": {"name": "r²SCAN+rVV10, from cells of slightly less and more volume with the shape and atoms relaxed, at 0 K", "program": "dft", "known_error": "In our tests of r²SCAN on nine mostly stiff crystals without moments, the gap's dE/d ln V was on average 1.0 eV from the measured one and its dE/dP 7 meV per GPa, though a soft crystal's error per GPa can be many times that."}, "notes": ["The slopes leave out spin–orbit coupling, which can change them.", "The remaining notes are on the crystal's structure and ground state.", "Nearly all the compounds of Ra from which the hull is built are copies of like elements' compounds, so a missing competing phase is likelier than usual.", "Without spin–orbit coupling, a narrow gap in r²SCAN+rVV10 of a compound of Sb, Te, Hg or Tl can be too wide as well as too narrow."], "structure": {"cell": {"a": 8.426, "c": 8.512}, "sites": [["K", "4c", 0, 0.5, 0], ["Ra", "2a", 0, 0, 0], ["Sn", "2b", 0, 0, 0.5], ["Te", "8i", 0.193, 0.193, 0.3139]], "relaxed_in": "r²SCAN+rVV10", "starting_structure": "a calculated one, made by putting other elements into a structure from the Materials Project or the Crystallography Open Database, with its cell estimated from like compounds, by learned potentials and a fit to DFT's volumes"}, "values": {"gap_slope_with_pressure_meV_per_GPa": -69.4, "gap_slope_with_log_volume_eV": 1.41, "least_direct_gap_slope_with_log_volume_eV": 1.41, "hydrostatic_bulk_modulus_GPa": 20.4}, "ground_state": {"method": "r²SCAN+rVV10", "program": "dft", "energy_above_hull_meV_per_atom": 0, "band_gap_eV": 1.13, "band_gap_with_spin_orbit_eV": 1.06, "magnetic_order": "none"}, "notes_on_the_results": {"notes": ["With 2% less and more volume (steps of 0.02 in ln V), and the shape and atoms relaxed, the pressure changes by +0.43 and −0.39 GPa, which is a bulk modulus of 20.4 GPa. Each 1% of volume changes a by 0.37% and c by 0.26%.", "The r²SCAN+rVV10 gap changes by −28 meV when squeezed and by +28 meV when stretched, so dE/d ln V is 1.41 eV and dE/dP is −69.4 meV per GPa.", "The gap stays direct, so the least direct gap has nearly the same slope."]}, "run_times": {"this_property": ["r²SCAN+rVV10 relaxation in a fixed cell, 5 runs (8 atoms, 5×5×5 k-mesh): from 14 s (1 step) to 44 s (3 steps) on 16 vCPUs (Intel Xeon), summing to 2.4 min.", "r²SCAN+rVV10 single point with band energies, 3 runs (8 atoms, bands at 15 k-points): from 43 s (3×3×3 k-mesh) to 46 s (32 k-points) on 4 vCPUs (Intel Xeon), summing to 2.2 min.", "Together these used 48 vCPU-minutes."]}}